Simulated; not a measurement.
{"formula": "MnCr2GeSe6", "space_group": "R3", "property": "dielectric response", "method": {"name": "r²SCAN+U (U = 1 eV on Cr and 1.7 eV on Mn) finite displacements for the vibrations and the Born charges, by forces and Berry phases, and HSE06 perturbation theory for the electronic permittivity, at 0 K, in its magnetic order", "program": "dft", "known_error": "In our tests of this method on magnetic insulators in which HSE06 gave a value, most of them with a U, the electronic permittivity was typically 5% from the measured one (12 crystals, whose mean errors reached 10%), and the static one typically 7% (15, many measured at room temperature, whose mean errors reached 21%)."}, "notes": ["Perturbation theory here doesn't take r²SCAN with spin, so the electronic permittivity is HSE06's, on the same structure.", "The indices and the reflectance, at normal incidence, hold well below the gap and above the vibrations, and the polarisability is by Clausius and Mossotti's relation. A single permittivity is a mean over directions, and the single index and the reflectance follow from the mean electronic permittivity. The principal indices are listed lowest first, and the birefringence is their spread.", "Tensors have x along a and y in the plane of a and b, and a Born tensor is that of the atom at its site's listed position, with a row for each direction of the field. An element's sites are numbered in the structure's order.", "The listed frequencies are harmonic, at Γ and transverse, with each degenerate set given once. Stability away from Γ wasn't calculated.", "The static permittivity is for a cell that keeps its shape, so it leaves out any part from a piezoelectric strain.", "The remaining notes are on the crystal's structure and ground state.", "r²SCAN can choose the wrong magnetic order, or give one to a crystal that really has none."], "caution": "Some of these results are doubtful; see the notes after them.", "structure": {"cell": {"a": 6.452, "c": 17.436}, "sites": [["Mn", "3a", 0, 0, 0], ["Cr", "3a", 0, 0, 0.1937], ["Cr", "3a", 0, 0, 0.6927], ["Ge", "3a", 0, 0, 0.5009], ["Se", "9b", 0.032, 0.6782, 0.2659], ["Se", "9b", 0.0277, 0.3552, 0.7666]], "relaxed_in": "r²SCAN", "starting_structure": "a calculated one from the Alexandria database"}, "values": {"static_permittivity": 21.1, "electronic_permittivity": 13.9, "ionic_permittivity": 7.18, "refractive_index": 3.73, "principal_refractive_indices": [3.719, 3.719, 3.757], "birefringence": 0.037, "reflectance_below_the_gap": 0.333, "electronic_polarisability_Å3_per_formula_unit": 41.3, "static_permittivity_tensor": [[20.0, 0, 0], [0, 20.0, 0], [0, 0, 23.4]], "electronic_permittivity_tensor": [[13.8, 0, 0], [0, 13.8, 0], [0, 0, 14.1]], "born_charges_e": [{"site": "Mn", "mean": 2.67, "tensor": [[2.74, 0.15, 0], [-0.15, 2.74, 0], [0, 0, 2.54]]}, {"site": "Cr1", "mean": 2.08, "tensor": [[1.99, -0.25, 0], [0.25, 1.99, 0], [0, 0, 2.27]]}, {"site": "Cr2", "mean": 2.17, "tensor": [[1.8, 0.08, 0], [-0.08, 1.8, 0], [0, 0, 2.91]]}, {"site": "Ge", "mean": 4.39, "tensor": [[4.23, -0.38, 0], [0.38, 4.23, 0], [0, 0, 4.71]]}, {"site": "Se1", "mean": -1.73, "tensor": [[-1.7, 0.14, -0.31], [0.54, -1.37, 0.27], [-0.06, 0.93, -2.11]]}, {"site": "Se2", "mean": -2.04, "tensor": [[-1.62, 0.29, 0.25], [-0.39, -2.48, -0.98], [0.56, -1.23, -2.03]]}], "infrared_active_frequencies_cm-1": [94, 96, 104, 110, 125, 138, 150, 170, 170, 172, 187, 193, 196, 207, 234, 236, 245, 258], "permittivity_that_each_adds": [1.14, 0.04, 1.34, 0.62, 0.04, 0.07, 0.39, 0.17, 0.1, 0.08, 0.79, 0.25, 0.0, 0.56, 0.07, 0.58, 0.05, 0.86], "other_optical_frequencies_cm-1": [], "highest_polar_longitudinal_frequency_cm-1": 272}, "ground_state": {"method": "r²SCAN", "program": "dft", "energy_above_hull_meV_per_atom": 125, "magnetic_order": "antiferromagnetic", "kind_of_order_is_decided_in_this_method": false}, "notes_on_the_results": {"notes": ["In r²SCAN the gap is under 0.3 eV, so the crystal was relaxed again in r²SCAN+U, with a U of 1 eV on Cr and 1.7 eV on Mn. These results are for that crystal, and the structure that is given is the one from which it began. The new cell is 1.6% larger, and its gap on the k-mesh is 0.56 eV.", "Of the 7.18 that the ions add to the mean permittivity, 1.34 comes from the vibration at 104 cm⁻¹ (kinetic energy 40% Se, 37% Ge, 13% Cr and 10% Mn), 1.14 from that at 94 cm⁻¹ (73% Se and 16% Mn) and 0.86 from that at 258 cm⁻¹ (71% Cr and 28% Se). The polar vibrations' mean frequency, weighted by what each adds and taken over inverse squares, is 132 cm⁻¹.", "The lowest optical vibration's kinetic energy is 73% Se and 16% Mn, and the highest one's 71% Cr and 28% Se.", "Where the gap without exact exchange is narrow or closed, as it is here, HSE06's electronic permittivity can be far off.", "For comparison, the crystal was relaxed again and calculated wholly in PBEsol, with a U of 2.8 eV on Cr and 3.9 eV on Mn. Against the new cell's, its volume there is 1.6% smaller. Its gap on the k-mesh is then 0.35 eV. That gives a mean electronic permittivity of 23.44 and a static one of 30.3, with the lowest vibration at 87 cm⁻¹. That relaxation, and any run in PBEsol with phonons or Berry phases, count in this record's times, but not in its values.", "The remaining notes are on the crystal's structure and ground state.", "Against the structure on which the magnetic orders were first compared, the lowest one's relaxation shifts atoms by up to 0.07 Å.", "Calculated moments can open a gap as narrow as this crystal's in one that is really a metal, as r²SCAN's do in TaSe₂, though a real gap may also be wider."]}, "run_times": {"this_property": ["r²SCAN+U single point, 6 runs (20 atoms, 32 k-points, spin-polarised): 49 s to 1.7 min each on 4 vCPUs (Intel Xeon), summing to 8.2 min.", "r²SCAN+U single point, 2 runs (20 atoms, spin-polarised): 21 s (108 k-points) and 29 s (128 k-points) on 16 vCPUs (Intel Xeon).", "r²SCAN+U search for the lowest filling of the orbitals (20 atoms, 16 k-points, spin-polarised, light settings): 3.1 min on 4 vCPUs (Intel Xeon).", "r²SCAN+U relaxation (20 atoms, 49 k-points, spin-polarised, 6 steps): 33 s on 16 vCPUs (Intel Xeon).", "r²SCAN+U single point with band energies, 3 runs (20 atoms, 108 k-points, spin-polarised): from 62 s (bands at 37 k-points) to 76 s (bands at 70 k-points) on 16 vCPUs (Intel Xeon), summing to 3.5 min.", "r²SCAN+U finite-difference Γ-point phonons with their ground state (20 atoms, 108 k-points, spin-polarised): 23 min on 16 vCPUs (Intel Xeon).", "r²SCAN+U single point with Berry-phase polarisation, 21 runs (20 atoms, 6×6×6 k-mesh, spin-polarised): 85 s to 14 min each on 16 vCPUs, summing to 2.1 h.", "HSE06 single point (20 atoms, 25 k-points, spin-polarised): 86 s on 16 vCPUs (Intel Xeon).", "HSE06 DFPT permittivity and Born charges with their ground state (20 atoms, 25 k-points, further k-points of its own for the field's response, spin-polarised): 38 min on 32 vCPUs (Intel Xeon).", "PBEsol+U single point, 12 runs (20 atoms, spin-polarised): from 17 s (16 k-points, light settings) to 78 s (25 k-points) on 4 vCPUs (Intel Xeon), summing to 9.0 min.", "PBEsol+U single point, 2 runs (20 atoms, spin-polarised): 16 s (128 k-points) and 25 s (108 k-points) on 16 vCPUs.", "PBEsol+U search for the lowest filling of the orbitals, 2 runs (20 atoms, 16 k-points, spin-polarised, light settings): 34 s to 2.8 min each on 4 vCPUs (Intel Xeon).", "PBEsol+U relaxation (20 atoms, 49 k-points, spin-polarised, 6 steps): 35 s on 16 vCPUs (Intel Xeon).", "PBEsol+U single point with band energies, 3 runs (20 atoms, 108 k-points, spin-polarised): from 47 s (bands at 37 k-points) to 2.0 min (bands at 70 k-points) on 16 vCPUs (Intel Xeon), summing to 3.6 min.", "PBEsol+U DFPT Γ-point phonons, permittivity and Born charges with their ground state (20 atoms, 108 k-points, further k-points of its own for the field's response, spin-polarised): 9.3 min on 16 vCPUs (Intel Xeon).", "Together these used 67 vCPU-hours."]}}